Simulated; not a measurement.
{"formula": "CsLiHgTe2", "space_group": "I-4m2", "property": "point defect", "of": {"defect": "Li on Hg's site"}, "method": {"name": "HSE06 supercell at one k-point, with the atoms held where r²SCAN+rVV10 left them after a search in PBEsol, and corrected for its size", "program": "VASP 6.6.1, with our DFT code for the band gap and the permittivities, and pydefect 0.10.1 for the correction"}, "notes": ["Charges from +1 to −1 were calculated, in a supercell of 50 atoms whose images lie 10.7 Å apart. There, at one mean-value k-point, away from Γ, VASP relaxed ten defect structures with PBEsol, and then, with r²SCAN+rVV10, the best at each charge that the defect held. A relaxation stops, often at its first step in the second functional, once it is predicted to gain under 4 meV more in the first or 8 meV in the second, and that gain is counted. One that runs out of steps may have up to 50 meV left. The size correction (after Kumagai and Oba) uses a static permittivity of 10.1 to 13.8 by axis.", "This Li has no valence electron left to give once the defect's charge is −1, so at +1 the further holes are on the host's atoms. Only the nearest neighbours are listed, so longer bonds may be left out.", "The remaining notes are on the crystal's structure and ground state.", "Without spin–orbit coupling, a narrow gap in r²SCAN+rVV10 of a compound of Sb, Te, Hg or Tl can be too wide as well as too narrow.", "With spin–orbit coupling a gap in r²SCAN+rVV10 is usually too narrow, so it needn't be nearer the real one than the gap without."], "caution": "The crystal's structure or ground state is in some doubt; see the notes after the results.", "structure": {"cell": {"a": 4.621, "c": 15.528}, "sites": [["Cs", "2a", 0, 0, 0], ["Li", "2c", 0, 0.5, 0.25], ["Hg", "2d", 0, 0.5, 0.75], ["Te", "4e", 0, 0, 0.3593]], "relaxed_in": "r²SCAN+rVV10", "starting_structure": "a guess, made by putting other elements into another crystal's structure, and relaxing or resizing it with learned potentials"}, "values": {"host_band_gap_eV": 1.5, "stable_charges": [1, -1], "transition_levels": [{"charges": "+1/-1", "above_valence_band_eV": 0.15, "below_conduction_band_eV": 1.35}]}, "ground_state": {"method": "r²SCAN+rVV10", "program": "our DFT code", "energy_above_hull_meV_per_atom": 0, "magnetic_order": "none"}, "notes_on_the_results": {"notes": ["VASP then ran HSE06 on two of the defect's structures and on the perfect cell, with the atoms held. Those are the states that were stable in r²SCAN or might become so, and the hybrid hasn't tested any other charge. The valence-band top is the perfect cell's highest level, moved by r²SCAN's step from its k-point to the true top, and the gap of 1.5 eV is HSE06's by our DFT code. These values leave out spin–orbit coupling, which narrows the ground state's gap by 0.22 eV.", "As the Fermi level rises through the gap, the defect's charge goes from +1 to −1. (+1/−1) lies 0.15 eV above the valence-band top and 1.35 eV below the conduction-band bottom. It takes more than one electron at once (negative U), and there the charge 0 lies 0.11 eV higher by a hydrogen-like estimate.", "Counting from the valence-band top, the study from r²SCAN+rVV10's energies, in the same gap, has (+1/−1) at 0.05 eV.", "At a charge of −1, it has 4 Te at 2.82 Å and 4 Li at 3.21 Å, where Hg had 4 Te at 2.87 Å and 4 Li at 3.27 Å. At a charge of +1, it has 4 Te at 2.67 to 2.72 Å and 4 Li at 3.19 to 3.22 Å, where Hg had 4 Te at 2.87 Å and 4 Li at 3.27 Å, and lies 0.8 Å off the site, and 2 Te atoms have moved 0.9 Å towards the defect's site, and two Te have formed a bond of 2.89 Å.", "The remaining notes are on the crystal's structure and ground state.", "Learned potentials relaxed some other structures of this formula and put them higher, and DFT didn't calculate them, so one may still be lower."], "on_the_method": {"known_error": "This sort of defect wasn't checked systematically, but donors' levels deeper than 0.1 eV were 0.3 eV from measured ones on average, and anion vacancies' 0.5 eV."}}, "run_times": {"this_property": ["Our DFT code, r²SCAN single point, 2 runs (5 atoms): 5 s (75 k-points) and 7 s (243 k-points) on 4 vCPUs (Intel Xeon).", "Our DFT code, r²SCAN single point with band energies, 3 runs (5 atoms): from 9 s (75 k-points, bands at 3 k-points) to 16 s (75 k-points, bands at 54 k-points) on 4 vCPUs (Intel Xeon), summing to 36 s.", "Our DFT code, HSE06 single point (5 atoms, 147 k-points): 51 s on 16 vCPUs (Intel Xeon).", "Our DFT code, r²SCAN DFPT Γ-point phonons, permittivity and Born charges with their ground state (5 atoms, 147 k-points, 588-point k-mesh for the density and further k-points of its own for the field's response): 61 s on 16 vCPUs (Intel Xeon).", "pydefect, finite-size charge corrections, 11 runs: 2 to 3 s each on 4 vCPUs (AMD EPYC), summing to 31 s.", "Its runs, timed or not, include those on the perfect crystal, and the semilocal search for the defect's structures."]}}